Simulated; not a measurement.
{"reaction": "[Zn(H₂O)₆]²⁺ + NH₃ ⇌ [Zn(NH₃)(H₂O)₅]²⁺ + H₂O", "what": "Binding of NH₃, to give Zn(II) with 1 × ammonia, at a net charge of +2", "ligand": {"name": "ammonia", "as_a_neutral_molecule": "NH₃", "SMILES_without_its_movable_protons,_and_with_its_donors_numbered": "[NH3:1]"}, "about": "An equilibrium in water at 25 °C and infinite dilution, of the sort that decides what wet etches, cleans and polishes dissolve and keep in solution. A complex here has one central atom, and is given in its lowest form found, with whatever number of bound waters that has. Ions and ligands are crossed to fill series, so many of these species would really precipitate, polymerise or react further, or form too slowly to be seen, and none of that is considered.", "series": ["Binding of NH₃, to give M(II) with 1 × ammonia, at a net charge of +2", "Binding of L, with a charge of 0, to give Zn(II) with 1 × L, at a net charge of +2", "Binding of NH₃, to give Zn(II) with n × ammonia, at a net charge of +2"], "method": {"solvent": "There are two models of the water, both inside a continuum. The fuller one gives each solute 12 explicit outer waters, beyond any that are bound to its centre. The other has no outer waters. The continuum has no hydrogen bonds, and hydrates small or highly charged ions too weakly, so without outer waters a reaction that neutralises charge is often too favourable by many powers of ten.", "structures": "The learned potential OrbMol-v2, with a cheap continuum and corrections from DFT, searched the number of bound waters, the donors, the protons' places, the shape and the conformation. The lowest forms were then relaxed in B3LYP-D4 by PySCF, in C-PCM water with SMD's radii, with def2-SVP on H to F, def2-TZVP on heavier atoms (less the main groups' f functions), and diffuse functions on N, chalcogens and halogens. They were ranked by their free energy in ωB97M-V, the main method, less 8 kJ/mol for each bound water, which is our estimate of its gain from outer waters. The lowest was given outer waters, as were any close second and any likely form with one or two more bound waters, which may last only among outer ones. The lowest of those was then taken, by that method and the potential's vibrations, or by DFT's own where those were in doubt. It's used in every method. The model with no outer waters uses the form from which that cluster was begun, which needn't be its own lowest. Except under its clusters, a species is described below as it is with no outer waters.", "outer_waters": "The learned potential searched about 250 arrangements of the outer waters on that form, and B3LYP-D4 relaxed the whole of the likeliest cluster in which the solute keeps its protons and ligands. Its vibrations are from one-sided differences of DFT's forces, less the potential's estimate of their anharmonic error. A solute X has the chemical potential of X(H₂O)₁₂, less that of (H₂O)₁₂ at a twelfth of the liquid's concentration. One minimum so stands for the liquid's many arrangements. Bound waters may come off as it relaxes, which leaves more than 12 outer ones, and those further ones are subtracted at water's own chemical potential. The solute's conformation isn't searched again among the waters, so it may keep an inner hydrogen bond that they would really open. A free ligand, or an ion with only water's ligands, usually has the mean of two or three independent searches. Any CCSD(T) value with outer waters is ωB97M-V's, plus what CCSD(T) changes in the reaction without them, in which each proton is for this counted as H₃O⁺ less H₂O. There is none if a species has another form among the waters.", "free_energies": "All methods share the terms for nuclear motion: a rigid rotor with B3LYP-D4's unscaled harmonic vibrations, from differences of its forces, with Grimme's free-rotor entropy for modes under about 100 cm⁻¹. Small imaginary wavenumbers, which waters' nearly free turns often give, count as real. The terms include the spin's multiplicity and the symmetry number, which for a complex and its clusters is that of its donors on the nearest ideal polyhedron, halved if it's chiral and its ligand isn't. A linear complex has the whole molecule's, if that is larger. Other forms, conformers and orbital degeneracy aren't counted. Solutes are at 1 mol/L, and water is the pure liquid.", "energies": "Final energies are single points by PySCF, in the def2-TZVPD basis with density fitting, in SMD's continuum of water at 25 °C, with SMD18's radii for Br and I and at least 2 Å for each metal. Elements past Kr have def2's scalar-relativistic core potentials, and there is no other relativity, no spin–orbit coupling and no counterpoise correction. The second continuum is C-PCM, with 1.2 times the van der Waals radii (1.32 Å for H, and at least 2.4 Å for metals) and no surface tensions. The values in a vacuum are on the same structures. There most ions with two or more negative charges don't bind their last electrons, which only the basis holds in. CCSD(T) is a composite estimate of its basis limit in a vacuum, with ωB97M-V's solvation energy added: Hartree–Fock in quadruple zeta, MP2's correlation extrapolated from triple and quadruple zeta (both by PySCF), and Psi4's DLPNO-CCSD(T) less its local MP2 in triple zeta, with its normal cut-offs, but for a tight one on pairs and looser ones on triples. The bases are jun-cc-pV(n+d)Z for H, B to F and Al to Cl, cc-pwCVnZ for the d block, and aug-cc-pwCVnZ less its highest diffuse shell for the heavier p block, with core potentials from Cu on. The d block's outer cores and the heavier p block's d shells are correlated, and other cores are frozen. On 14 small reactions of ours, the local approximation was 0.014 eV (0.6% of their mean size) from canonical CCSD(T) on average, and at most 0.04 eV (3%), and bound every complex a little too weakly.", "water": "With outer waters, a water molecule's chemical potential is the step from (H₂O)₁₂ to (H₂O)₁₃, by the means of about 16 searches of each. Without them, it's that of one molecule in the continuum, at 55.34 mol/L.", "properties": "Charges, spins and Wiberg's bond orders are of ωB97M-V's orbitals in SMD, in intrinsic atomic orbitals that are built on the free atoms' Hartree–Fock orbitals. The frontier levels are that calculation's too, where the lowest empty one is often a diffuse state, and the dipole is about the centre of mass.", "tests": "Of 464 species that were searched again with twice the starts, 13 came out over 14 kJ/mol lower with outer waters, which is 2.5 powers of ten in a constant, and 13 as much higher. The largest fall was 25 kJ/mol. Of 925 searches of outer waters on ions that had several, 1 ended over 25 kJ/mol above their middle one, or the lower of two. Such a stray is left out, but wouldn't be noticed in a complex with a ligand, which nearly always has only one. In 189 reactions with no outer waters, ωB97M-V/def2-QZVPPD was 2.9 kJ/mol from the main method on average (4.2% of their free energies' mean size). In 189 reactions with no outer waters, ωB97M-V by Psi4 was 0.9 kJ/mol from the main method on average (1.3% of their free energies' mean size).", "runs": "The runs below include those on rival forms, whose warnings needn't apply to the forms that are used."}, "results": [{"model": "with 12 outer waters", "equation": "[Zn(H₂O)₆]²⁺ + NH₃ ⇌ [Zn(NH₃)(H₂O)₅]²⁺ + H₂O", "known_error": "Against 553 binding constants that were measured, or follow from measured constants, ωB97M-V's values with 12 outer waters were 2.5 powers of ten off on average (50% of their mean size), with a mean error of +1.8. The other methods' average misses were: PBE0-D3(BJ) 3.3, r²SCAN-D4 2.9, CCSD(T) 2.5 (on 131). Between like-charged cases that differ only in the ion or the ligand, the 2741 changes were off by 67% of their measured mean size, and 92% of the 1754 of a power of ten or more had the right sign. Within one oxidation state, the 2708 changes were off by 67% of their measured mean size, and 92% of the 1736 of a power of ten or more had the right sign. The check of ωB97M-V, whose marks were 2 powers of ten, 50% and 85%, was missed. For the 270 with a ligand that we class, like this one, as binding by one donor, the mean error was +0.3, with a standard deviation of 1.9. For the 78 with this case's charges, the mean error was +2.4, with a standard deviation of 1.8. For the 45 with this ion, the mean error was +2.7, with a standard deviation of 2.1. For the 23 with this ligand, the mean error was +1.3, with a standard deviation of 1.1.", "scatter": "Independent searches of one solute's outer waters scatter by about 6 kJ/mol, which here is a standard deviation of about 1.3 in the value.", "log₁₀ K of binding": {"ωB97M-V": 5.2, "PBE0-D3(BJ)": 5.4, "r²SCAN-D4": 4.9, "CCSD(T)": 5.3}, "agreement": "The 4 methods agree in sign, and span 0.5, or 10% of ωB97M-V's value. They share the structures and the model of the water, whose errors aren't in that spread."}, {"model": "with no outer waters", "equation": "[Zn(H₂O)₆]²⁺ + NH₃ ⇌ [Zn(NH₃)(H₂O)₅]²⁺ + H₂O", "known_error": "Against 553 binding constants that were measured, or follow from measured constants, ωB97M-V's values with no outer waters were 9.3 powers of ten off on average (185% of their mean size), with a mean error of +9.3. The other methods' average misses were: PBE0-D3(BJ) 10.0, r²SCAN-D4 10.1, LC-ωPBE-D3(BJ) 10.4, CCSD(T) 9.1 (on 188). Between like-charged cases that differ only in the ion or the ligand, the 2741 changes were off by 121% of their measured mean size, and 93% of the 1754 of a power of ten or more had the right sign. Within one oxidation state, the 2708 changes were off by 120% of their measured mean size, and 93% of the 1736 of a power of ten or more had the right sign. The check of ωB97M-V, whose marks were 2 powers of ten, 50% and 85%, was missed. For the 270 with a ligand that we class, like this one, as binding by one donor, the mean error was +6.9, with a standard deviation of 5.1. For the 78 with this case's charges, the mean error was +4.3, with a standard deviation of 3.5. For the 45 with this ion, the mean error was +8.0, with a standard deviation of 5.3. For the 23 with this ligand, the mean error was +3.0, with a standard deviation of 1.5.", "log₁₀ K of binding": {"ωB97M-V": 5.3, "PBE0-D3(BJ)": 5.9, "r²SCAN-D4": 5.4, "LC-ωPBE-D3(BJ)": 6.2, "CCSD(T)": 5.4}, "agreement": "The 5 methods agree in sign, and span 0.9, or 17% of ωB97M-V's value. They share the structures and the model of the water, whose errors aren't in that spread.", "in_another_continuum": {"ωB97M-V in C-PCM": 5.3}}], "free_energy's_parts_kJ_per_mol": {"ωB97M-V energy in a vacuum": -45.6, "ωB97M-V SMD solvation": 5.8, "B3LYP-D4 nuclear motion, with spin and symmetry": 9.6, "total with no outer waters": -30.2, "ωB97M-V change to the model with outer waters": 0.3, "total with 12 outer waters": -29.9}, "species": [{"species": "[Zn(H₂O)₆]²⁺", "spin": "singlet", "coordination_number": 6, "shape": "octahedral", "bonds_to_the_centre": [{"donor": "H₂O", "B3LYP-D4_lengths_Å": [2.12, 2.12, 2.121, 2.125, 2.128, 2.128], "ωB97M-V_bond_orders": [0.11, 0.11, 0.11, 0.11, 0.11, 0.11]}], "ωB97M-V_charges_e": {"Zn": 1.58, "H₂O, on average": 0.07}, "most_positive_proton": {"on": "O", "ωB97M-V_charge_e": 0.436, "B3LYP-D4_bond_length_Å": 0.971}, "ωB97M-V_levels_eV": {"highest filled": -12.048, "lowest empty": 0.319}, "ωB97M-V_dipole_D": 6.14, "ωB97M-V_SMD_solvation_energy_kJ_per_mol": -912.2, "CCSD_T1_diagnostic": 0.0096, "B3LYP-D4_zero_point_energy_kJ_per_mol": 382.4, "B3LYP-D4_symmetric_stretch_of_the_bonds_to_the_centre_cm⁻¹": 347, "symmetry_number": 24, "searched": {"relaxations by the learned potential": 264, "constitutions ranked by DFT": 9, "forms that DFT began to relax": 6}, "other_forms": [{"form": "[Zn(H₂O)₅]²⁺", "spin": "singlet", "shape": "trigonal bipyramidal", "donors": {"H₂O": 5}, "free_energy_above_it_with_no_outer_waters_kJ_per_mol": {"ωB97M-V": 15.4, "PBE0-D3(BJ)": 12.4, "r²SCAN-D4": 18.5, "LC-ωPBE-D3(BJ)": 10.0}}], "its_clusters_with_outer_waters": [{"hydrogen_bonds_given_to_the_outer_waters": 12, "hydrogen_bonds_taken_from_them": 5, "ωB97M-V_charge_on_them_e": 0.56, "B3LYP-D4_bonds_to_the_centre_Å": {"H₂O": [2.102, 2.126, 2.15, 2.161, 2.169, 2.171]}, "ωB97M-V_chemical_potential_less_that_with_no_outer_waters_kJ_per_mol": -14.2}, {"hydrogen_bonds_given_to_the_outer_waters": 12, "hydrogen_bonds_taken_from_them": 5, "ωB97M-V_charge_on_them_e": 0.54, "B3LYP-D4_bonds_to_the_centre_Å": {"H₂O": [2.125, 2.137, 2.139, 2.141, 2.162, 2.184]}, "ωB97M-V_chemical_potential_less_that_with_no_outer_waters_kJ_per_mol": -15.3}, {"hydrogen_bonds_given_to_the_outer_waters": 11, "hydrogen_bonds_taken_from_them": 4, "ωB97M-V_charge_on_them_e": 0.56, "B3LYP-D4_bonds_to_the_centre_Å": {"H₂O": [2.119, 2.123, 2.126, 2.138, 2.162, 2.198]}, "ωB97M-V_chemical_potential_less_that_with_no_outer_waters_kJ_per_mol": -17.9}]}, {"species": "NH₃", "spin": "singlet", "most_positive_proton": {"on": "N", "ωB97M-V_charge_e": 0.304, "B3LYP-D4_bond_length_Å": 1.023}, "ωB97M-V_most_negative_donor's_charge_e": -0.91, "ωB97M-V_levels_eV": {"highest filled": -10.225, "lowest empty": 1.528}, "ωB97M-V_dipole_D": 2.06, "ωB97M-V_SMD_solvation_energy_kJ_per_mol": -13.8, "CCSD_T1_diagnostic": 0.0081, "B3LYP-D4_zero_point_energy_kJ_per_mol": 88.7, "symmetry_number": 3, "searched": {"relaxations by the learned potential": 88, "constitutions ranked by DFT": 1, "forms that DFT began to relax": 1}, "its_clusters_with_outer_waters": [{"hydrogen_bonds_given_to_the_outer_waters": 0, "hydrogen_bonds_taken_from_them": 1, "ωB97M-V_charge_on_them_e": -0.11, "ωB97M-V_chemical_potential_less_that_with_no_outer_waters_kJ_per_mol": 13.4}, {"hydrogen_bonds_given_to_the_outer_waters": 0, "hydrogen_bonds_taken_from_them": 1, "ωB97M-V_charge_on_them_e": -0.12, "ωB97M-V_chemical_potential_less_that_with_no_outer_waters_kJ_per_mol": 7.4}, {"hydrogen_bonds_given_to_the_outer_waters": 1, "hydrogen_bonds_taken_from_them": 1, "ωB97M-V_charge_on_them_e": -0.1, "ωB97M-V_chemical_potential_less_that_with_no_outer_waters_kJ_per_mol": 12.0}]}, {"species": "[Zn(NH₃)(H₂O)₅]²⁺", "spin": "singlet", "coordination_number": 6, "shape": "octahedral", "opposite_each_other": ["H₂O and H₂O", "H₂O and H₂O", "H₂O and NH₃"], "bonds_to_the_centre": [{"donor": "NH₃", "B3LYP-D4_lengths_Å": [2.079], "ωB97M-V_bond_orders": [0.19]}, {"donor": "H₂O", "B3LYP-D4_lengths_Å": [2.152, 2.155, 2.159, 2.164, 2.17], "ωB97M-V_bond_orders": [0.11, 0.1, 0.1, 0.1, 0.1]}], "ωB97M-V_charges_e": {"Zn": 1.56, "NH₃": 0.12, "H₂O, on average": 0.06}, "most_positive_proton": {"on": "O", "ωB97M-V_charge_e": 0.433, "B3LYP-D4_bond_length_Å": 0.971}, "ωB97M-V_levels_eV": {"highest filled": -11.401, "lowest empty": 0.382}, "ωB97M-V_dipole_D": 4.31, "ωB97M-V_SMD_solvation_energy_kJ_per_mol": -889.4, "CCSD_T1_diagnostic": 0.0095, "B3LYP-D4_zero_point_energy_kJ_per_mol": 418.0, "symmetry_number": 4, "searched": {"relaxations by the learned potential": 264, "constitutions ranked by DFT": 8, "forms that DFT began to relax": 6}, "other_forms": [{"form": "[Zn(NH₃)(H₂O)₄]²⁺", "spin": "singlet", "shape": "trigonal bipyramidal", "donors": {"NH₃": 1, "H₂O": 4}, "free_energy_above_it_with_no_outer_waters_kJ_per_mol": {"ωB97M-V": 8.1, "PBE0-D3(BJ)": 5.0, "r²SCAN-D4": 10.6, "LC-ωPBE-D3(BJ)": 2.1}}, {"form": "[Zn(NH₃)(H₂O)₃]²⁺", "spin": "singlet", "shape": "tetrahedral", "donors": {"NH₃": 1, "H₂O": 3}, "free_energy_above_it_with_no_outer_waters_kJ_per_mol": {"ωB97M-V": 19.6, "PBE0-D3(BJ)": 13.9, "r²SCAN-D4": 26.3, "LC-ωPBE-D3(BJ)": 8.1}}], "B3LYP-D4_harmonic_wavenumbers_cm⁻¹": "30i 46 63 67 78 85 89 102 106 122 126 130 138 146 158 214 225 283 291 325 376 387 397 401 410 415 532 539 545 554 556 594 598 1214 1575 1578 1578 1583 1584 1587 1589 3454 3563 3566 3749 3750 3751 3751 3754 3826 3827 3827 3827 3829", "B3LYP-D4_atoms_Å": "Zn 0.000 0.000 0.000; N 1.734 -1.126 -0.219; H 1.870 -1.439 -1.184; H 1.719 -1.966 0.365; H 2.573 -0.600 0.040; O 0.655 0.893 1.853; O -0.932 -0.790 -1.776; O 0.721 1.711 -1.123; O -1.021 -1.533 1.135; O -1.806 1.151 0.209; H 0.280 1.771 2.029; H 1.615 0.998 1.957; H -1.585 -0.196 -2.179; H -0.331 -1.040 -2.496; H 1.568 2.066 -0.808; H 0.858 1.529 -2.068; H -1.881 -1.793 0.768; H -1.201 -1.291 2.058; H -1.679 2.111 0.138; H -2.281 1.014 1.045", "its_clusters_with_outer_waters": [{"hydrogen_bonds_given_to_the_outer_waters": 10, "hydrogen_bonds_taken_from_them": 4, "ωB97M-V_charge_on_them_e": 0.47, "B3LYP-D4_bonds_to_the_centre_Å": {"NH₃": [2.104], "H₂O": [2.152, 2.157, 2.167, 2.182, 2.208]}, "ωB97M-V_chemical_potential_less_that_with_no_outer_waters_kJ_per_mol": -13.6}], "the_first_cluster's_B3LYP-D4_atoms_Å": "Zn 0.000 0.000 0.000; N 1.613 -1.325 -0.260; H 1.255 -2.256 -0.477; H 2.232 -1.432 0.544; H 2.197 -1.044 -1.050; O 0.751 0.966 1.771; O -0.786 -0.907 -1.823; O 0.982 1.558 -1.217; O -1.084 -1.432 1.213; O -1.725 1.294 0.064; H 0.664 1.957 1.802; H 1.708 0.772 1.945; H -1.696 -0.613 -2.043; H -0.206 -0.644 -2.571; H 1.924 1.607 -0.915; H 1.027 1.198 -2.135; H -2.034 -1.528 0.937; H -1.131 -1.069 2.128; H -1.489 2.235 -0.104; H -2.259 1.262 0.898; O -0.564 3.680 -0.606; H -0.802 4.339 -1.275; H 0.084 3.059 -1.023; O 3.012 -2.294 2.720; H 2.155 -2.719 2.465; H 3.700 -2.888 2.382; O 3.777 -0.182 -2.675; H 4.191 -1.035 -2.474; H 3.813 0.336 -1.837; O 0.535 3.653 1.891; H -0.098 3.930 2.571; H 0.096 3.850 1.030; O 3.358 0.325 2.141; H 3.832 0.751 2.870; H 3.296 -0.640 2.373; O 0.649 -3.481 1.964; H 0.224 -3.984 2.674; H -0.029 -2.831 1.668; O -1.013 -0.029 3.567; H -0.252 0.406 3.108; H -0.698 -0.317 4.436; O 3.577 1.385 -0.397; H 4.151 2.164 -0.347; H 3.587 0.985 0.506; O 1.197 0.076 -3.513; H 1.173 0.405 -4.424; H 2.148 -0.114 -3.309; O -3.357 0.051 -1.739; H -2.902 0.714 -1.169; H -3.918 0.550 -2.352; O -3.756 -1.365 0.673; H -3.796 -0.589 1.271; H -3.795 -0.971 -0.224; O -3.234 0.905 2.289; H -3.762 1.601 2.709; H -2.547 0.640 2.943"}], "run_times": ["a search by a learned potential (OrbMol-v2, with a cheap continuum), with single points by B3LYP-D4 in C-PCM water in PySCF, 4 runs (3 to 22 atoms): 18 to 226 s each on 8 vCPUs (AMD EPYC, Intel Xeon).", "relaxation of the likeliest forms by B3LYP-D4 in C-PCM water, in PySCF, 3 runs (14 to 20 atoms): 79 to 412 s each on 8 vCPUs (AMD EPYC).", "a search by a learned potential (OrbMol-v2, with a cheap continuum), with single points and forces by B3LYP-D4 in C-PCM water in PySCF, 2 runs (19 to 20 atoms): 150 to 164 s each on 8 vCPUs (AMD EPYC).", "relaxation of the likeliest forms by B3LYP-D4 in C-PCM water, in PySCF, 2 runs (3 to 4 atoms): 17 to 23 s each on 4 vCPUs (AMD EPYC).", "vibrations by B3LYP-D4 in C-PCM water, in PySCF, 3 runs (3 to 14 atoms): 5 to 326 s each on 4 vCPUs (AMD EPYC).", "def2-TZVPD single points in PySCF, in four functionals in SMD water, and in ωB97M-V also in C-PCM and a vacuum, 9 runs (3 to 20 atoms): 11 to 327 s each on 4 vCPUs (AMD EPYC, Intel Xeon).", "vibrations by B3LYP-D4 in C-PCM water, in PySCF, 4 runs (16 to 20 atoms): 134 to 260 s each on 16 vCPUs (AMD EPYC).", "a search of outer waters by a learned potential (OrbMol-v2, with a cheap continuum), 7 runs (40 to 56 atoms): 514 to 1,366 s each on 32 vCPUs (AMD EPYC).", "relaxation with outer waters by B3LYP-D4 in C-PCM water, in PySCF, 7 runs (40 to 56 atoms): 252 to 841 s each on 16 vCPUs (AMD EPYC).", "vibrations with outer waters by B3LYP-D4 in C-PCM water, in PySCF, 11 runs (40 to 56 atoms): 763 to 2,566 s each on 32 vCPUs (AMD EPYC, Intel Xeon).", "def2-TZVPD single points in PySCF, in three functionals in SMD water, 4 runs (55 to 56 atoms): 1,012 to 1,275 s each on 16 vCPUs (AMD EPYC, Intel Xeon).", "def2-TZVPD single points in PySCF, in three functionals in SMD water, 3 runs (40 atoms): 663 to 699 s each on 8 vCPUs (AMD EPYC)."]}